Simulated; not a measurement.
{"fragment": "COOH", "formula": "CHO2", "covered_by": "N(CH3)2*, 4 in the cell, or 3.6 a nm²", "face": "Mo(321)", "about": "Part of a network of reactions for the thermal atomic layer deposition of Mo on itself. The slab was cut from the crystal at rev-vdW-DF2's lattice (a = 3.149 Å), and is 8.2 Å thick, with its lowest 45% of atoms held. It has narrow (110) terraces, between close-packed steps. In rev-vdW-DF2's tests of this slab with Cl, CO and an adatom, a finer k-mesh than the energies' moved an energy of adsorption by up to 0.02 eV (0.9%), a wider cell (where the site was the same) by 0.010 eV (0.5%), and more held layers by 0.007 eV (0.4%), where the percentages are of those energies' mean size.", "method": "Plane-wave PAW DFT in our DFT code. rev-vdW-DF2 made the structures and vibrations, from starts that learned potentials proposed, and r²SCAN+rVV10, optB88-vdW and RPBE are single points on those structures. optB88-vdW is close kin to rev-vdW-DF2, so their agreement shows little. RPBE has no dispersion, so it binds large fragments too weakly, to the slab and to each other. A star marks what is adsorbed. Energies are electronic, with no zero-point energy unless they say so. PET-MAD ran with D3 dispersion. The slab is Mo66, with its lowest 30 atoms held, in a cell of 1.11 nm² by 25 Å, with a dipole correction. Its k-mesh is 2×2 shifted for structures and 3×3 for energies, which are extrapolated from a Gaussian smearing of 0.2 eV. Each energy had a search for lower electronic states. rev-vdW-DF2's also tested for a magnet, and the other methods have spin only where it found one. In a bond or a structure the slab's atoms are marked (s) and the layer's (l), and z is from the slab's highest atom under the layer alone. Atoms count as bonded within 1.22 times the sum of their covalent radii plus 0.1 Å, and hollows of different stacking aren't told apart. Wavenumbers are with the slab held still, so by the reduced mass the stretch of a bond to one of its atoms is too low, by up to about half where that atom is much the lighter. The layer is held still too, so the stretch of a heavy atom's bond to one of its light atoms can be several times too low. The layer's copies are spectators, and whatever the equation names is added to them. Every structure has that same count, which stay whole on the slab but are arranged anew, and its energy is taken against the layer alone, as its own search arranged it, which needn't be the lowest way. What is added can squeeze the spectators into the rest of a small cell, which can cost more than on a wide face at this coverage. Only a metal atom that is added, bare or in a complex, may bond to spectators, and not if one of its ligands is their like. Any other bond to one counts as another species, and so as another step. Whether such a layer would form, or last at a process's temperature, isn't tested here.", "the_layer_alone_in_rev-vdW-DF2": {"copies_by_their_bonds": {"N to 2 Mo": 4}}, "known_errors": ["Against 9 binding energies of H, O and small molecules on Ru, Rh and Ir, derived from measurements, the mean absolute error was 0.33 eV (29% of the mean size) in rev-vdW-DF2, 0.49 (43%) in r²SCAN+rVV10, 0.33 (29%) in optB88-vdW and 0.29 (25%) in RPBE. In rev-vdW-DF2, all of them were too strong. RPBE's error is mostly that of NH₃ and two alkanes, which it binds too weakly or not at all. In rev-vdW-DF2, 7 differences between them of over 0.2 eV (0.61 on average) were 25% off, and 100% had the right sign. So rev-vdW-DF2 missed our pass mark (0.2 eV and 25%, with differences under 50% off and 85% right in sign). Trends between faces are barely tested. No measured case had a halogen, a precursor or a large ligand, or was on Mo or a compound.", "That check is of clean faces. Among spectators only two values were checked, water's binding among O on Ru and CO's barrier to burning among O on Rh (with 0.44 of a layer, against the measured 0.5), and the mean absolute error was 0.18 eV (20% of the mean size) in rev-vdW-DF2, 0.33 (37%) in r²SCAN+rVV10, 0.18 (21%) in optB88-vdW and 0.27 (30%) in RPBE. These are too few for a pass.", "A lower arrangement may exist. A fragment that is no step's reactant has seldom had such a start.", "Of 161 random states and tops on covered faces, a search twice as long from another seed found one lower by over 0.1 eV for 29 (18%), by 1.12 eV at most, and only a higher one for 25. It found one for 1 of the 2 that had none.", "In 14 random cases with no spin in the narrower cells, VASP's r²SCAN+rVV10 gave the saddles' heights over their two ends within 0.008 eV of this program's on average (1.0% of their mean size), and 0.04 eV at worst."], "search": "The learned potential PET-MAD relaxed 68 starts, and then 32 changes to the lowest. Some were set aside, as it broke up (6 starts); it bonded to a spectator (1 start). Another learned potential relaxed the lowest again. DFT relaxed 3 of the proposed structures.", "reaction": "2 H2O(g) + CH4(g) → COOH* + 3.5 H2(g)", "its_energy_eV": {"covered": {"rev-vdW-DF2": 0.47, "r²SCAN+rVV10": 0.47, "optB88-vdW": 0.4, "RPBE": 1.74, "range": "1.34 eV, 174% of their mean size (0.07 eV without RPBE)", "signs": "agree"}, "clean": {"rev-vdW-DF2": 0.37, "r²SCAN+rVV10": 0.41, "optB88-vdW": 0.31, "RPBE": 1.22}}, "rise_from_the_clean_face_eV": {"rev-vdW-DF2": 0.1, "r²SCAN+rVV10": 0.05, "optB88-vdW": 0.08, "RPBE": 0.52, "range": "0.47 eV, 251% of their mean size (0.05 eV without RPBE)", "signs": "agree"}, "in_rev-vdW-DF2": {"bonded": "O to 2 Mo; C to 3 Mo", "bonded_on_the_clean_face": "O to 2 Mo; C to 2 Mo", "bonds_to_the_slab_Å": {"O1–Mo(s)": [2.17, 2.19], "C2–Mo(s)": [2.11, 2.56, 2.67]}, "own_bonds_Å": {"O1–C2": 1.35, "C2–O3": 1.36, "O3–H4": 0.98}, "bader_charge_e": -0.93, "bader_charges_e": {"O1": -1.12, "C2": 0.73, "O3": -1.09, "H4": 0.55}, "work_function_eV": {"the_layer_alone": 3.26, "with_it": 3.44}, "wavenumbers_cm-1": "81 157 235 314 375 440 600 652 995 1105 1281 3459", "to_the_nearest_spectators_Å": ["H4–H(l) 2.35", "O1–H(l) 2.35", "O1–H(l) 2.37"], "structure_Å": "O1 0.00 0.00 1.44; C2 -0.80 -0.98 0.98; O3 -1.11 -1.86 1.98; H4 -1.67 -2.54 1.55; Mo(s) -0.58 1.45 -0.10; Mo(s) 1.46 -0.46 -0.11; Mo(s) -1.54 -0.88 -1.00; H(l) -3.58 -3.14 2.78; H(l) -1.28 1.06 3.10; H(l) 1.31 -0.99 3.15"}, "run_times": ["a search for a fragment's layers with the learned potential PET-MAD (156 atoms): 4,475 s on 16 vCPUs (AMD EPYC).", "anneals by molecular dynamics, and relaxations with a learned potential, and not DFT (102 atoms): 119 s on one shared H100.", "relaxations with a learned potential, and not DFT, 2 runs (102 to 106 atoms): 1 to 2 s each on one shared H100.", "rev-vdW-DF2 relaxation of a slab in our DFT code, 7 runs (102 to 106 atoms): 130 to 594 s each on 16 vCPUs (AMD EPYC, Intel Xeon).", "rev-vdW-DF2 single point on a slab in our DFT code, with a search for lower electronic states, 3 runs (102 to 106 atoms): 28 to 530 s each on 16 vCPUs (AMD EPYC).", "a search for a fragment's poses with the learned potential PET-MAD (70 atoms): 281 s on 16 vCPUs (AMD EPYC).", "a search for a fragment's poses among spectators with the learned potential PET-MAD (106 atoms): 703 s on 16 vCPUs (AMD EPYC).", "r²SCAN+rVV10 single point on a slab in our DFT code, with a search for lower electronic states, 2 runs (102 to 106 atoms): 228 to 344 s each on 16 vCPUs (AMD EPYC, Intel Xeon).", "optB88-vdW single point on a slab in our DFT code, with a search for lower electronic states, 2 runs (102 to 106 atoms): 56 to 95 s each on 16 vCPUs (AMD EPYC).", "RPBE single point on a slab in our DFT code, with a search for lower electronic states, 2 runs (102 to 106 atoms): 39 to 81 s each on 16 vCPUs (AMD EPYC).", "rev-vdW-DF2 force constants of an adsorbate by finite differences in our DFT code (106 atoms): 357 s on 16 vCPUs (AMD EPYC)."]}